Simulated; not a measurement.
{"formula": "Na3BiMg2O6", "space_group": "C2/m", "property": "relaxed structure and formation energy", "method": {"name": "r²SCAN", "program": "dft", "known_error": "On oxides and halides in our tests, it missed measured formation enthalpies by 0.07 eV per atom and volumes by 1% on average. Its competing phases and elements may have used any of our builds. Put on one zero, their energies agreed within 0.13 meV per atom in nine of ten, but about one magnetic run in fifty ended in another state."}, "notes": ["A learned potential took the relaxation's first steps, and DFT finished it. No distortion of lower symmetry was looked for, except any that an order of spins or orbitals brings, so the crystal may be unstable against one.", "The values with spin–orbit coupling rest on a further run, with no atom moved. All the others leave it out. In our tests on four compounds of Pb, formation energies lay 0.12 eV per atom below measured enthalpies on average without the coupling, and 0.03 below with it.", "The hull is built from a list of measured and predicted phases of these elements, in the same method. Most of those were relaxed by a learned potential and then loosely by DFT, which in a few left the potential's cell as it was.", "Without spin–orbit coupling, which lowers free atoms of Tl, Pb, Bi and Po, the cohesive energy is too high.", "A label such as Na1 counts that element's sites, in the structure's order.", "The formation energy is relative to bcc Na, rhombohedral Bi, hcp Mg and O₂ molecules.", "Our list of phases has no other structure of this formula, so none was compared.", "The gap in r²SCAN is typically 20 to 30% too narrow, by our tests."], "values": {"formation_energy_eV_per_atom": -2.024, "energy_above_hull_meV_per_atom": 0, "cohesive_energy_eV_per_atom": 4.19, "band_gap_eV": 2.62, "gap_is_direct": false, "least_direct_gap_eV": 2.79, "density_g_per_cm3": 5.09, "volume_Å3_per_atom": 11.49, "magnetic_order": "none", "formation_energy_with_spin_orbit_eV_per_atom": -1.986, "band_gap_with_spin_orbit_eV": 2.64, "least_direct_gap_with_spin_orbit_eV": 2.8, "dimensions_of_bonding": 3, "is_polar": false, "nearest_neighbours_Å": {"Bi–O": 2.12, "Mg–O": 2.14, "Na–O": 2.38}, "neighbours": {"Na1": "6 O (4 at 2.39 and 2 at 2.41 Å) [NaO₆ octahedron, angles 81 to 99°]", "Na2": "6 O (2 at 2.38, 2 at 2.39 and 2 at 2.43 Å) [NaO₆ octahedron, angles 80 to 100°]", "Bi": "6 O at 2.12 Å [BiO₆ octahedron, angles 86 to 94°]", "Mg": "6 O at 2.14 Å [MgO₆ octahedron, angles 85 to 95°]", "O1": "1 Bi at 2.12 Å, 2 Mg at 2.14 Å and 3 Na (1 at 2.41 and 2 at 2.43 Å)", "O2": "1 Bi at 2.12 Å, 2 Mg at 2.14 Å and 3 Na (1 at 2.38 and 2 at 2.39 Å)"}, "shortest_distances_of_other_pairs_Å": {"Na–Na": 3.08, "Mg–Mg": 3.13, "Bi–Mg": 3.13, "Na–Mg": 3.23, "Na–Bi": 3.26}, "lowest_mixture_of_other_formulas": [{"formula": "Na3BiO4", "space_group": "P2/c", "share_of_atoms": 0.667, "formation_energy_eV_per_atom": -1.527, "structure_is_from": "the Materials Project"}, {"formula": "MgO", "space_group": "Fm-3m", "share_of_atoms": 0.333, "formation_energy_eV_per_atom": -2.973, "structure_is_from": "the Materials Project"}], "energy_above_that_mixture_meV_per_atom": -15}, "structure": {"cell": {"a": 5.426, "b": 9.402, "c": 5.7, "beta": 108.42}, "sites": [["Na", "2a", 0, 0, 0], ["Na", "4g", 0, 0.3278, 0], ["Bi", "2d", 0, 0.5, 0.5], ["Mg", "4h", 0, 0.1664, 0.5], ["O", "4i", 0.2395, 0, 0.7088], ["O", "8j", 0.2346, 0.3348, 0.7085]], "relaxed_in": "r²SCAN", "before_relaxation": {"source": "a calculated one from the Materials Cloud three-dimensional crystals database, as copied in the data set Massive Atomic Diversity", "space_group": "C2/m", "cell": {"a": 5.442, "b": 9.429, "c": 5.74, "beta": 108.37}, "sites": [["Na", "2a", 0, 0, 0], ["Na", "4g", 0, 0.3284, 0], ["Bi", "2d", 0, 0.5, 0.5], ["Mg", "4h", 0, 0.1665, 0.5], ["O", "4i", 0.2388, 0, 0.708], ["O", "8j", 0.2346, 0.3346, 0.7078]]}}, "notes_on_the_results": {"notes": ["Through its 6 O, each Na shares edges with 6 Na, 2 Bi and 4 Mg, and corners with 2 Bi and 4 Mg. Through its 6 O, Bi shares edges with 6 Na and 6 Mg, and corners with 6 Na. Through its 6 O, Mg shares edges with 6 Na, 3 Bi and 3 Mg, and corners with 6 Na.", "The relaxed crystal is itself among the listed phases, one from OQMD.", "No moments survive from a start with parallel spins.", "The band gap is indirect, from the zone-boundary point k = (0, 1, 0) to Γ. The least direct gap lies at Γ. Here k is in the reciprocal axes of the conventional cell."]}, "run_times": {"relaxation_and_ground_state": ["r²SCAN single point, 3 runs (12 atoms): from 6 s (45 k-points) to 20 s (294 k-points) on 4 vCPUs (AMD EPYC), summing to 41 s.", "r²SCAN relaxation (12 atoms, 80 k-points, 5 steps): 15 s on 4 vCPUs (AMD EPYC).", "r²SCAN single point with band energies (12 atoms, 80 k-points, bands at 151 k-points): 9 s on 16 vCPUs (AMD EPYC).", "r²SCAN single point with band energies (12 atoms, 80 k-points, bands at 29 k-points): 12 s on 4 vCPUs (AMD EPYC).", "r²SCAN+SOC single point with band energies (12 atoms, 45 k-points, bands at 11 k-points): 9 s on 16 vCPUs (AMD EPYC).", "Together these used 9.3 vCPU-minutes."]}}